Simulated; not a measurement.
{"formula": "La5Rh2In", "space_group": "I4/mcm", "property": "electric field gradients and quadrupole couplings", "method": {"name": "r²SCAN", "program": "dft", "known_error": "In our tests on 74 crystals, none a known magnet or with a U, 83 quadrupole couplings lay typically 10% from the measured ones, but small ones can be far off, and in four salts with nearly degenerate d orbitals Fe's Mössbauer splittings were mostly 1.6 to 3 times too large."}, "notes": ["The gradients are for atoms at rest. Vzz is the tensor's principal value of largest size. A coupling is the size of eQVzz/h, for the isotope's tabulated quadrupole moment Q (Stone, IAEA, INDC(NDS)-0833, 2021). A site's number counts its element's sites in the structure's order.", "Spin–orbit coupling is left out, which can move the gradients at and beside In. In our tests it moved some heavy elements' by next to nothing, and Bi's in Bi₂Se₃ by over half.", "The gradients are those of the magnetic state, whose order, uneven filling of the orbitals or slight distortion can give a site a gradient or an asymmetry that the structure's symmetry forbids. Where it makes a site's atoms differ, the largest is given. An NQR line leaves out the hyperfine field of that order, which would split it."], "caution": "Some of these results are doubtful; see the notes after them.", "values": {"sites": {"La1": {"Vzz_1e21_V_per_m2": -2.62, "asymmetry": 0.0, "isotope": "139La", "quadrupole_coupling_size_MHz": 13.1, "highest_NQR_line_MHz": 2.8}, "La2": {"Vzz_1e21_V_per_m2": 4.91, "asymmetry": 0.91, "isotope": "139La", "quadrupole_coupling_size_MHz": 24.5, "highest_NQR_line_MHz": 4.78}, "Rh": {"Vzz_1e21_V_per_m2": 3.42, "asymmetry": 0.57}, "In": {"Vzz_1e21_V_per_m2": -5.52, "asymmetry": 0.0, "Vzz_axis": "along c (towards a neighbouring La)", "isotope": "115In", "quadrupole_coupling_size_MHz": 103, "highest_NQR_line_MHz": 17.2}}}, "structure": {"cell": {"a": 8.118, "c": 14.273}, "sites": [["La", "4c", 0, 0, 0], ["La", "16l", 0.1613, 0.6613, 0.1328], ["Rh", "8h", 0.3602, 0.8602, 0], ["In", "4a", 0, 0, 0.25]], "relaxed_in": "r²SCAN", "starting_structure": "a calculated one from the Alexandria database"}, "ground_state": {"method": "r²SCAN", "program": "dft", "energy_above_hull_meV_per_atom": 14, "magnetic_order": "ferromagnetic"}, "notes_on_the_results": {"notes": ["By Löwdin's projections, In's p orbital along the axis of Vzz holds 0.88 electrons, and the two across it 0.83 each on average. These counts move charge from anions to cations, so they compare only between sites with like neighbours, and to about 0.03 electron. In our tests an imbalance of under 0.2 electron followed the gradient poorly.", "At La1, La2 and Rh, a coarser mesh of k-points may change the gradient by up to a quarter, or by 0.04 × 10²¹ V/m² where it is small.", "Where the asymmetry is near 1, Vzz's sign and axis say little.", "The remaining notes are on the crystal's structure and ground state.", "DFT often gives a metal weak moments that the real one lacks, so this one's may not be real."]}, "run_times": {"this_property": ["r²SCAN single point with electric field gradients, 2 runs (16 atoms, spin-polarised): 49 s (200 k-points) and 72 s (432 k-points) on 16 vCPUs (AMD EPYC).", "r²SCAN single point (16 atoms, 200 k-points, spin-polarised): 1.8 min on 16 vCPUs (Intel Xeon).", "Together these used 62 vCPU-minutes."]}}